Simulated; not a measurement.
{"step": "MoO(NH3)(OH)* → MoO2(NH3)* + H*", "face": "β-Mo₂N(001)", "about": "Part of a network of reactions for the thermal atomic layer deposition of Mo2N on itself. The slab was cut from the crystal at rev-vdW-DF2's lattice (a = 4.244, c = 7.987 Å), and is 10.3 Å thick, with its lowest 67% of atoms held and Mo and N outermost. In rev-vdW-DF2 it had the lowest surface energy of 12 endings with the film's own formula, of 8 low-index faces that aren't polar, each in its smallest cell. In rev-vdW-DF2's tests of this slab with Cl, CO and an adatom, a finer k-mesh than the energies' moved an energy of adsorption by up to 0.03 eV (1.3%), a wider cell (where the site was the same) by 0.01 eV (0.4%), and more held layers by 0.01 eV (0.6%), where the percentages are of those energies' mean size. In rev-vdW-DF2 3.5% of the bulk crystal's phonon modes are imaginary, down to 125i cm⁻¹, so it may distort, though this slab didn't. By that functional's static energies this ending would take up more N wherever the film is stable, so a lone fragment here binds to a face that would probably be partly covered. Vibrations are taken on a rigid slab, so by the reduced mass the stretch of a bond to one of its N, other than H's, can be a quarter or more too low. The film is taken to be this form of the crystal, though it may grow in another, or be amorphous.", "method": "Plane-wave PAW DFT in our DFT code. rev-vdW-DF2 made the structures and vibrations, from starts that learned potentials proposed, and r²SCAN+rVV10, optB88-vdW and RPBE are single points on those structures. optB88-vdW is close kin to rev-vdW-DF2, so their agreement shows little, and RPBE has no dispersion, so it binds large fragments too weakly. A star marks what is adsorbed. Each fragment is alone in its cell on a clean face, where a film that grows is crowded and rough. Energies are electronic, with no zero-point energy unless they say so. The slab is Mo72N36, with its lowest 72 atoms held, in a cell of 1.08 nm² by 27.5 Å, with a dipole correction. Its k-mesh is 2×2 shifted for structures and 3×3 shifted for energies, which are extrapolated from a Gaussian smearing of 0.2 eV. Each energy had a search for lower electronic states. rev-vdW-DF2's also tested for a magnet, and the other methods have spin only where it found one. Wavenumbers are with the slab held still, so by the reduced mass the stretch of a bond to one of its atoms is too low, by up to about half where that atom is much the lighter. Reactants and products are each at their lowest found, and apart, from runs that aren't among those timed here. Atoms count as bonded within 1.22 times the sum of their covalent radii plus 0.1 Å, and hollows of different stacking aren't told apart.", "search": "The learned potential PET-MAD began 18 scans and 40 guesses with the bonds half made, and refined the lowest, which it also tried at 24 other places. Another learned potential climbed from 32 copies of the lowest tops. DFT tried 4 of the lowest paths, and a lower one may exist. Moves between sites and conformers are taken to be faster than the step. One calculator jumped between all these structures, which is the likely cause of any warning on its trajectory's energy.", "known_errors": ["Against 15 barriers of small molecules on Ru, Rh, Ir and NiAl, derived from measurements (three are those of functionals that match molecular beams, one of them RPBE), the mean absolute error was 0.41 eV (46% of the mean size) in rev-vdW-DF2, 0.50 (55%) in r²SCAN+rVV10, 0.35 (39%) in optB88-vdW and 0.16 (18%) in RPBE. On average rev-vdW-DF2 put the 7 from the gas 0.56 eV (77%) too low, the 5 splittings on the surface 0.29 eV (31%) too low and the 3 recombinations 0.28 eV (22%) too high. In rev-vdW-DF2, 29 differences between them of over 0.2 eV (0.87 on average) were 58% off, and 86% had the right sign. So rev-vdW-DF2 missed our pass mark (0.2 eV and 25%, with differences under 50% off and 85% right in sign). RPBE met it. Trends between faces are barely tested. No measured case had a halogen, a precursor or a large ligand, or was on Mo or a silicide.", "In all 26 whole reactions that were checked against tabulated enthalpies (of metal halides, carbonyls and RuO₄), all four methods put the way from the gaseous precursor to the film too far uphill, by a mean 1.6 to 1.9 eV a molecule (47% to 57% of the mean size). Their spread doesn't show this error, and how it's shared among the steps is unknown.", "A random 162 steps were searched again on PET-MAD alone, about three times as hard and from another seed. In rev-vdW-DF2 its top was over 0.1 eV lower (about 14% of a typical barrier) in 24, and that much higher in 11. Only 10 of the lower ones were converged saddles that lead to the products, and those were at most 0.5 eV lower.", "As a test of the program alone, VASP made r²SCAN+rVV10 single points on the same structures for 1099 steps of smaller fragments without spin. Its barriers differed from our DFT code's by a mean 0.004 eV (0.6% of their mean size), and by at most 0.03."], "outcome": "The top is a saddle that was converged on DFT's forces, with a negative curvature along its mode. DFT relaxations from its two sides gave the structures before and after it. Those could stop at 0.05 eV/Å, so either may be a shelf and no true minimum.", "top_above_the_reactants_eV": {"rev-vdW-DF2": 0.76, "r²SCAN+rVV10": 0.86, "optB88-vdW": 0.8, "RPBE": 0.8, "range": "0.10 eV, 12% of their mean size (0.10 eV without RPBE)"}, "reaction_energy_eV": {"rev-vdW-DF2": -0.61, "r²SCAN+rVV10": -0.57, "optB88-vdW": -0.57, "RPBE": -0.58, "range": "0.04 eV, 7% of their mean size (0.04 eV without RPBE)", "signs": "agree"}, "rates": {"about": "By transition-state theory, at kT/h over the highest in free energy of the top and the two sides, with no tunnelling, diffusion or count of equivalent paths. Where two fragments meet, a constant is per site, and is to be multiplied by both coverages. The adsorbate's atoms vibrate harmonically on a rigid slab, with imaginary modes and those under 50 cm⁻¹ raised to that, which understates the entropy of what is loosely bound.", "°C": [200, 300, 400], "forward": {"rev-vdW-DF2_zero_point_change_to_the_top_eV": -0.16, "rev-vdW-DF2_prefactor_over_the_top_at_300_°C_per_s": "7.6e+12", "log10_rate_constant_per_s": {"rev-vdW-DF2": [6.5, 7.6, 8.4], "r²SCAN+rVV10": [5.5, 6.8, 7.7], "optB88-vdW": [6.1, 7.3, 8.2], "RPBE": [6.0, 7.3, 8.1], "range": [1.0, 0.8, 0.7], "range_without_RPBE": [1.0, 0.8, 0.7]}}, "backward": {"rev-vdW-DF2_zero_point_change_to_the_top_eV": -0.01, "rev-vdW-DF2_prefactor_over_the_top_at_300_°C_per_s": "7.2e+12", "log10_rate_constant_per_s": {"rev-vdW-DF2": [-1.7, 0.9, 2.7], "r²SCAN+rVV10": [-2.3, 0.4, 2.3], "optB88-vdW": [-1.7, 0.9, 2.7], "RPBE": [-1.8, 0.8, 2.6], "range": [0.6, 0.5, 0.4], "range_without_RPBE": [0.6, 0.5, 0.4]}}}, "in_rev-vdW-DF2": {"apart": {"MoO(NH3)(OH)*": "Mo to 4 Mo; O to 1 Mo (×2)", "MoO2(NH3)*": "Mo to 4 Mo; O to 1 Mo (×2)", "H*": "H to 4 Mo"}, "along_the_path": {"before": {"eV_against_the_top_on_the_structures_mesh": -0.77, "parting_O6–H7_Å": 0.97, "bonded": "Mo to 4 Mo; O to 1 Mo (×2)"}, "top": {"eV_against_the_top_on_the_structures_mesh": 0.0, "parting_O6–H7_Å": 1.34, "bonded": "Mo to 4 Mo; O to 1 Mo (×2); H to 1 Mo"}, "after": {"eV_against_the_top_on_the_structures_mesh": -1.36, "parting_O6–H7_Å": 2.96, "bonded": "Mo to 4 Mo; O to 1 Mo (×2); H to 5 Mo"}}, "at_the_top": {"bonds_to_the_slab_Å": {"Mo1–Mo(s)": [2.64, 2.66, 2.73, 2.77], "O6–Mo(s)": [2.1], "H7–Mo(s)": [1.9], "O8–Mo(s)": [2.01]}, "own_bonds_Å": {"Mo1–N2": 2.26, "N2–H3": 1.02, "N2–H4": 1.02, "N2–H5": 1.02, "Mo1–O6": 1.96, "Mo1–O8": 1.88}, "bader_charge_e": -0.76, "bader_charges_e": {"Mo1": 1.04, "N2": -1.03, "H3": 0.4, "H4": 0.39, "H5": 0.38, "O6": -1.02, "H7": 0.09, "O8": -1.01}, "work_function_eV": {"clean": 4.15, "with_it": 3.25}, "d_band_centre_of_the_bonded_atoms_when_clean_eV": -0.3, "largest_move_of_a_slab_atom_Å": 0.16, "wavenumbers_cm-1": "1438i 51 61 115 145 165 183 230 251 361 383 439 540 567 583 614 668 1124 1291 1589 1595 3352 3467 3476", "structure_Å": "Mo1 0.00 0.00 1.48; N2 -0.01 0.00 3.74; H3 0.61 0.75 4.06; H4 -0.95 0.13 4.10; H5 0.34 -0.90 4.10; O6 -1.41 -1.32 1.81; H7 -2.53 -1.80 1.26; O8 1.33 1.30 1.76; Mo(s) 1.56 1.52 -0.23; Mo(s) -1.46 -1.48 -0.28; Mo(s) 1.48 -1.42 -0.22; Mo(s) -1.35 1.49 -0.23"}}, "run_times": ["a search for a fragment's poses with the learned potential PET-MAD (116 atoms): 1,092 s on 16 vCPUs (Intel Xeon).", "a search for a step's saddles with the learned potential PET-MAD (116 atoms): 1,384 s on 16 vCPUs (AMD EPYC).", "rev-vdW-DF2 search for a saddle and its ends in our DFT code, with the learned potential PET-MAD choosing the steps, 2 runs (116 atoms): 807 to 1,219 s each on 16 vCPUs (AMD EPYC, Intel Xeon).", "rev-vdW-DF2 relaxation of a slab in our DFT code (108 atoms): 56 s on 16 vCPUs (AMD EPYC).", "rev-vdW-DF2 single point on a slab in our DFT code, with a search for lower electronic states, 3 runs (108 to 116 atoms): 31 to 1,487 s each on 16 vCPUs (AMD EPYC, Intel Xeon).", "r²SCAN+rVV10 single point on a slab in our DFT code, with a search for lower electronic states, 2 runs (108 to 116 atoms): 218 to 227 s each on 16 vCPUs (AMD EPYC).", "optB88-vdW single point on a slab in our DFT code, with a search for lower electronic states, 2 runs (108 to 116 atoms): 90 to 95 s each on 16 vCPUs (AMD EPYC, Intel Xeon).", "RPBE single point on a slab in our DFT code, with a search for lower electronic states, 2 runs (108 to 116 atoms): 72 to 122 s each on 16 vCPUs (Intel Xeon).", "searches for saddles and their ends with a learned potential, and not DFT (116 atoms): 20 s on one shared H100.", "rev-vdW-DF2 force constants of an adsorbate by finite differences in our DFT code, 2 runs (116 atoms): 830 to 1,646 s each on 16 vCPUs (Intel Xeon)."]}